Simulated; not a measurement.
{"title": "HCl splitting its H–Cl bond, from starts over ZrF₂ and O, on fluorinated monoclinic ZrO₂(001), with 7.5 bridging F per nm²", "sort": "a cation's further halogenation", "process": "chemical etching, by neutral molecules or atoms in a vacuum, with no ions, light or solvent", "equation": "*ZrF₂ + HCl(g) → *ZrF₂–Cl + H (on 1 O)", "notation": "A star marks an atom that is bound to the rest of the solid, a dot a dangling bond, and (g) one molecule or atom in the gas. A cation is written with every halogen that touches it, shared ones included, and without its other anions, so that isn't its valence.", "surface": "fluorinated monoclinic ZrO₂(001), with 7.5 bridging F per nm².", "molecules": ["HCl, hydrogen chloride"], "series": [{"series": "A molecule parts over two of the surface's atoms (the proton's relay: none; the surface: fluorinated monoclinic ZrO₂(001), with 7.5 bridging F per nm²; the site: 1; the cation's halogens: F₂; the atoms to which its halves are drawn: Zr and O)", "what_changes": "the etchant", "here": "HCl"}, {"series": "A molecule parts over two of the surface's atoms (the etchant: HCl; the proton's relay: none; the cation's halogens: F₂; the atoms to which its halves are drawn: a cation and O)", "what_changes": "the surface and its site", "here": "fluorinated monoclinic ZrO₂(001), with 7.5 bridging F per nm²; site 1, Zr and O"}], "method": {"slab": "The slab was cut from the bulk crystal, with 4 trilayers, of which the lowest is held. Water was split on it, at places that were sought with the learned potential PET-MAD and ranked in r²SCAN+rVV10, and each OH was then replaced by F. Its back has the same ending, which is held too. For this record DFT relaxed all but the 28 held atoms of the slab's 104 (Zr₃₂O₅₆F₁₆), in a periodic cell of 10.26 by 10.46 Å at 90° (1.07 nm²) that is 27.5 Å high. The cell's sides and the held atoms' places were set beforehand, with our DFT code, another plane-wave PAW code.", "dft": "Plane-wave PAW DFT in VASP 6.6.1, with a cutoff of 500 eV, the Γ point alone, Gaussian smearing of 0.01 eV and a dipole correction. Each gas is one molecule in a box, at the same cutoff. The PAW datasets are VASP's Cl_h, F_GW_new, H_GW, O_GW_new and Zr_sv_GW, whose projectors are applied in real space on slabs. Structures were converged on r²SCAN+rVV10's own forces, to 0.03 eV/Å unless a doubt says otherwise, by our optimiser, in which a learned potential only chooses the next point. Each energy is then a single point from a fresh start, with its total moment held at a whole number. Where a closed shell on a slab had orbitals that polarise easily, or a narrow gap, a start with opposed moments was tried too, and a triplet if that won, if the gap was narrow or, in r²SCAN+rVV10, if one atom had filled and empty levels close together. A molecule with a small gap was tried at other total moments. Other methods began from r²SCAN+rVV10's moments, and on a slab kept an open shell's total. The lowest state is given, and that search can miss a lower one. The values in HSE06-D3(BJ), rev-vdW-DF2 and RPBE are such single points on r²SCAN+rVV10's structures, and not those methods' own minima or saddles. RPBE has no dispersion term, so can put a state that dispersion binds, as it does a large adsorbed molecule, far too high. Short launches in RPBE start each run, seed its spins, and print the charges of r²SCAN+rVV10's orbitals, which they then hold still. Their energies and forces, of which VASP can warn, aren't used. HSE06's exact exchange is on VASP's coarser grid (PRECFOCK = Fast), which by an estimate puts about 1% of such cases off by 0.02 to 0.05 eV, or over 10% of a small value.", "search": "Paths were searched with the potential PET-MAD (PET-MAD-S 1.6, learned from r²SCAN without spin), with D3(BJ) added. From 5 choices of reacting atoms it relaxed 112 poses with the bonds half made, tried to climb from 14 of them to saddles, and drove the bonds from 10 other starts, and found 10 paths, repeats included. The choices were of these sorts: over two bonded atoms; over two atoms that aren't bonded. One of the lowest paths was then tried in DFT. A lower path, or another reaction altogether, may exist. Any barrier between the gas and the path's start wasn't searched for in DFT. Beside those counts, a second search from 28 new starts, with another learned potential, offered DFT two further paths.", "zero_point_terms": "They are harmonic, from the vibrations of 10 atoms at and around the reacting bonds, with all the others held. DFT's are from central differences of 0.03 Å, which soften the turning of an X–H, so that a free H₂'s or HF's reads up to about 200i cm⁻¹. "}, "known_errors": ["This sort of step hasn't been checked against measurements. Where 17 saddles from the same search were set against experiments, mostly for small molecules on silicon and metals, r²SCAN+rVV10's energy from the gas was off by 0.38 eV on average (70% of their mean size), and too low in 16. These checks, and any counts of repeated searches, are from calculations in our DFT code, another code. The quickest 26 of 28 steps that were searched afresh in both codes had the same sort of outcome, though in one a search found only a part of the path. Their r²SCAN+rVV10 barriers and other energies differed by a mean 0.018 eV (under 2%), and by at most 0.05 eV but for two reaction energies (0.13 and 0.28 eV), whose searches probably found different products. The other 2 weren't compared.", "In a random 44 steps with a whole barrier, a harder search from another seed moved that by a mean 0.04 eV (3%), and lowered no highest saddle by over 0.05 eV, but in two it found only a barrier 0.3 or 0.5 eV (5 or 48%) higher. Of eight with a partial or stray path, it lowered one by 1.05 eV (75% of those barriers' mean). Of 11 with no barrier, it gave a saddle in one. ", "Energies are electronic ones, extrapolated to no smearing, with no zero-point, thermal or entropy terms and no spin–orbit coupling. They hold for this slab and coverage, and the slab's size wasn't varied for this case."], "reacting_bonds": {"mechanism_searched": "The molecule's Cl goes to Zr. Its H is drawn towards O, but may end elsewhere.", "site_and_mechanism": "over two bonded atoms", "bonds_to_form": ["Zr89–Cl105"], "bonds_to_break": ["Cl105–H106"], "pairs_that_the_search_drew_together": ["O97–H106"], "bonds_free_to_break_or_stay": ["Zr89–O97"]}, "outcome": "No barrier was found along this path. DFT followed it downhill to the reacted state. It starts 0.19 eV below the reactants apart, with the gas's nearest atom 2.7 Å from one of the surface's.", "values": [{"quantity": "barrier from the path's start to its end", "definition": "No saddle was found, in r²SCAN+rVV10. The other methods didn't test that.", "eV": {"r²SCAN+rVV10": 0.0}}, {"quantity": "reaction energy", "definition": "The energy of the path's end less that of the reactants apart. It's negative where the step releases energy. The product is the minimum in which this path ends, and may not be the lowest.", "eV": {"r²SCAN+rVV10": -1.3, "HSE06-D3(BJ)": -1.32, "rev-vdW-DF2": -1.09, "RPBE": -0.47}, "agreement": "The slab's 3 methods with dispersion agree on the sign, and span 0.23 eV, or 18% of r²SCAN+rVV10's value. RPBE, without dispersion, has the same sign as r²SCAN+rVV10.", "zero_point_term_to_add_eV": {"r²SCAN+rVV10": 0.14}}], "notes": ["A separate search over sites and conformers found no product of this equation alone that lies more than 0.05 eV below this path's."], "states": {"about": "All of these are r²SCAN+rVV10's, unless a key names another method. An atom's number is its place in the cell, and a bonded neighbour is any atom within about 1.3 times the sum of the covalent radii, which at a saddle can be a mere contact. Energies count from the surface before the step, with any arriving gas far away. Stiff vibrations are the harmonic ones above 1300 cm⁻¹, of the atoms around the reacting bonds alone. A slab's gap and edges are those of the whole thin slab at its k-points, surface states and underside included, so they aren't the material's own. Where a molecule has no bound empty level, its LUMO is a state of its box. The dipole is the whole cell's, and is positive where its positive end is on top. Bader's charges are from VASP's smooth valence density, in basins that critic2 found, and in tests lay up to 0.23 e from those of our DFT code (about 6% of Si's, and 10% of H's). ", "in_order": [{"state": "the surface before the step", "is": "a minimum", "lengths_Å": {"Zr89–O97": 1.93}, "bonded_neighbours_Å": {"Zr89": "O97 1.93, O81 2.05, O77 2.11, O73 2.18, F102 2.11, F94 2.14", "O97": "Zr89 1.93, Zr87 1.97"}, "bader_charges_e": {"Zr89": 2.67, "O97": -1.17}, "gap_eV": {"r²SCAN+rVV10": 4.43, "HSE06-D3(BJ)": 5.55}, "band_edges_from_the_vacuum_eV": {"r²SCAN+rVV10": {"highest_filled": -8.13, "lowest_empty": -3.71}, "HSE06-D3(BJ)": {"highest_filled": -8.92, "lowest_empty": -3.36}}, "dipole_e_Å": 0.01, "angles_deg": {"Zr89–O97–Zr87": 114}}, {"state": "the arriving gas", "is": "a molecule of HCl", "lengths_Å": {"Cl105–H106": 1.28}, "stiff_vibrations_per_cm": [2979], "bonded_neighbours_Å": {"Cl105": "H106 1.28", "H106": "Cl105 1.28"}, "bader_charges_e": {"Cl105": -0.3, "H106": 0.3}, "homo_lumo_gap_eV": {"r²SCAN+rVV10": 7.79, "HSE06-D3(BJ)": 8.3}}, {"state": "the path's start", "is": "no minimum, but the point from which DFT's free relaxation began, as the potential's search placed it", "energy_eV": -0.19, "lengths_Å": {"Zr89–Cl105": 4.22, "Cl105–H106": 1.28, "O97–H106": 2.68, "Zr89–O97": 1.94}}, {"state": "the path's end", "is": "a minimum", "energy_eV": -1.3, "lengths_Å": {"Zr89–Cl105": 2.46, "Cl105–H106": 2.39, "O97–H106": 0.97, "Zr89–O97": 2.13}, "stiff_vibrations_per_cm": [3664], "bonded_neighbours_Å": {"Zr89": "O81 2.05, O97 2.13, O77 2.21, O73 2.30, F94 2.10, F102 2.12, Cl105 2.46", "O97": "H106 0.97, Zr87 2.10, Zr89 2.13", "Cl105": "Zr89 2.46", "H106": "O97 0.97"}, "bader_charges_e": {"Zr89": 2.7, "O97": -1.32, "Cl105": -0.66, "H106": 0.68, "sum over the atoms from the gas": 0.02}, "gap_eV": {"r²SCAN+rVV10": 3.85, "HSE06-D3(BJ)": 4.82}, "dipole_e_Å": -0.15}]}, "structures": {"about": "Positions in Å of the reacting groups and the atoms that hold them, with the vacuum along +z. The minima and saddles are r²SCAN+rVV10's. The slab is periodic in its plane, so two bonded atoms may be printed a cell apart.", "the path's start": "O73 2.76 1.29 13.71; O77 3.20 -1.26 14.00; O81 5.13 1.66 14.73; Zr87 1.70 2.79 15.10; Zr89 3.77 0.26 15.36; F94 5.43 -0.98 15.84; O97 2.53 1.44 16.28; F102 2.76 -1.20 16.49; Cl105 4.00 0.77 19.54; H106 3.01 1.28 18.92", "the path's end": "O73 2.73 1.32 13.81; O77 3.24 -1.25 14.04; O81 5.13 1.61 14.66; Zr87 1.62 2.86 14.96; Zr89 3.85 0.27 15.52; F94 5.42 -1.11 15.74; O97 2.21 1.37 16.33; F102 2.73 -1.24 16.51; Cl105 4.73 1.01 17.69; H106 2.47 1.61 17.23"}, "run_times": ["search for the step's paths with the learned potential PET-MAD and D3(BJ) (106 atoms): 4,615 s on 16 vCPUs (Intel Xeon).", "starts for a second search with the learned potential PET-MAD and D3(BJ) (106 atoms): 387 s on 8 vCPUs (AMD EPYC).", "searches for saddles and their ends with a learned potential, and not DFT (106 atoms): 48 s on one shared H100.", "single points on a second search's paths with the learned potential PET-MAD and D3(BJ) (106 atoms): 107 s on 4 vCPUs (AMD EPYC).", "r²SCAN+rVV10 relaxation in VASP, with the learned potential PET-MAD choosing the steps, 4 runs (104 to 106 atoms): 278 to 1,598 s each on 32 vCPUs (AMD EPYC).", "r²SCAN+rVV10 single point in VASP, after a rough start in RPBE, 6 runs (104 to 106 atoms): 295 to 377 s each on 32 vCPUs (AMD EPYC, Intel Xeon).", "r²SCAN+rVV10 relaxation of a molecule in VASP, with the learned potential PET-MAD choosing the steps (2 atoms): 57 s on 8 vCPUs (AMD EPYC).", "r²SCAN+rVV10 single point of a molecule in VASP, after a rough start in RPBE (2 atoms): 91 s on 8 vCPUs (AMD EPYC).", "r²SCAN+rVV10 search for saddles and their ends in VASP, with the learned potential PET-MAD choosing the steps (106 atoms): 2,449 s on 32 vCPUs (AMD EPYC).", "search for the lowest product with the learned potential PET-MAD and D3(BJ) (106 atoms): 355 s on 16 vCPUs (AMD EPYC).", "rev-vdW-DF2 single point of a molecule in VASP, after a rough start in RPBE (2 atoms): 48 s on 8 vCPUs (AMD EPYC).", "RPBE single point of a molecule in VASP, after a rough start in RPBE (2 atoms): 26 s on 8 vCPUs (AMD EPYC).", "HSE06-D3(BJ) single point of a molecule in VASP, after a rough start in RPBE (2 atoms): 37 s on 8 vCPUs (AMD EPYC).", "rev-vdW-DF2 single point in VASP, after a rough start in RPBE, 2 runs (104 to 106 atoms): 241 to 274 s each on 16 vCPUs (AMD EPYC).", "RPBE single point in VASP, after a rough start in RPBE, 2 runs (104 to 106 atoms): 194 to 272 s each on 16 vCPUs (AMD EPYC).", "HSE06-D3(BJ) single point in VASP, after a rough start in RPBE, 2 runs (104 to 106 atoms): 779 to 886 s each on 32 vCPUs (AMD EPYC, Intel Xeon).", "r²SCAN+rVV10 force constants by finite differences in VASP, 2 runs (104 to 106 atoms): 4,323 to 5,325 s each on 32 vCPUs (Intel Xeon).", "r²SCAN+rVV10 force constants by finite differences in VASP (2 atoms): 359 s on 8 vCPUs (AMD EPYC)."]}